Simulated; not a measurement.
{"formula": "Rb3TlPu2O9", "space_group": "P-3m1", "property": "effective masses", "method": {"name": "r²SCAN without spin–orbit coupling or phonons, as the bare bands' conductivity masses, averaged over each edge's carriers at 300 K", "program": "The DFT code and BoltzTraP2 26.3.1", "known_error": "We have no test on magnets or on bands as narrow as its electrons', whose masses depend strongly on the functional, and whose real carriers often hop as small polarons."}, "notes": ["A carrier's mass is the harmonic mean over directions.", "The distance to the next band is the least at one k-point, among the states within 0.1 eV of the edge.", "The moments are held in their order, which a real crystal may have lost at 300 K. Another order, even of nearly the same energy, can halve or double a heavy mass.", "Values are capped at 50 mₑ. A heavier mass is only rough, and the interpolation's noise can make it far too light.", "In reality an actinide's 5f bands are much changed by spin–orbit coupling and by correlation, which are left out, so the figures for any edge that is made of them are only a rough guide.", "The remaining notes are on the crystal's structure and ground state.", "A partly filled 5f shell has several states in r²SCAN, and a calculation can end in one that is up to 0.1 eV per atom above the lowest, with another gap and another ranking of the magnetic orders.", "r²SCAN puts the filled 5f levels of plutonium too high and the empty ones too low, so the real gap may be much wider than r²SCAN's, as it was by 1.5 to 2 eV in our tests of three dioxides.", "With spin–orbit coupling a gap in r²SCAN is usually too narrow, so it needn't be nearer the real one than the gap without.", "r²SCAN can choose the wrong magnetic order, or give one to a crystal that really has none."], "caution": "Some of these results are doubtful; see the notes after them.", "values": {"electron_mass_mₑ": 3.9, "electron_masses_by_direction_mₑ": {"in the ab plane": 2.7, "along c": "over 50"}, "electron_density_of_states_mass_mₑ": 6.6, "effective_density_of_conduction_states_at_300_K_per_cm3": 4.3e+20, "conduction_bottom_at": "A", "distance_to_the_next_conduction_band_of_its_spin_eV": 0.0, "hole_mass_mₑ": 2.4, "hole_masses_by_direction_mₑ": {"in the ab plane": 4.2, "along c": 1.3}, "hole_density_of_states_mass_mₑ": 3.2, "effective_density_of_valence_states_at_300_K_per_cm3": 1.4e+20, "valence_top_at": "A", "distance_to_the_next_valence_band_of_its_spin_eV": 0.83}, "structure": {"cell": {"a": 6.191, "c": 7.788}, "sites": [["Rb", "1a", 0, 0, 0], ["Rb", "2d", "1/3", "2/3", 0.3474], ["Tl", "1b", 0, 0, 0.5], ["Pu", "2d", "1/3", "2/3", 0.8506], ["O", "3e", 0.5, 0, 0], ["O", "6i", 0.1874, 0.8126, 0.7074]], "relaxed_in": "r²SCAN", "starting_structure": "a calculated one from the Alexandria database"}, "ground_state": {"method": "r²SCAN", "program": "dft", "energy_above_hull_meV_per_atom": 87, "magnetic_order": "antiferromagnetic", "kind_of_order_is_decided_in_this_method": false}, "notes_on_the_results": {"notes": ["Electrons, whose edge lies at A: 2.67 mₑ in the ab plane and 59 along c, with a harmonic mean of 3.92. Their density-of-states mass, with all bands and valleys, is 6.64 mₑ. Two bands of one spin meet at the edge, to within 5 meV.", "HSE06 puts the valence top at K, so the holes' masses may differ from these.", "The gap of these bands, 0.91 eV, is well under HSE06's, 1.77, so their edges may be other states than the real ones, or have other shapes.", "The remaining notes are on the crystal's structure and ground state.", "The ground state's moments on plutonium are the spins alone, without the orbital moments that spin–orbit coupling brings. The real moments on plutonium, and their order, may be quite different, or they may vanish.", "The magnetic order is undecided, since a last start reached a state below the one that is given, and no other orders were tried there.", "Relaxed from the opposed order's symmetrised structure, with the net moment held at 4 μB in the primitive cell, the crystal reaches a state with parallel spins that lies 30 meV per Pu below the state that is given. That shifts atoms by up to 0.23 Å, and the gain includes any tilts or other moves that come with it."]}, "run_times": {"this_property": ["r²SCAN single point with band energies, 5 runs (15 atoms, 144 k-points, spin-polarised): from 37 s (bands at 55 k-points) to 2.7 min (bands at 320 k-points) on 16 vCPUs (Intel Xeon), summing to 8.7 min.", "r²SCAN single point with band energies (15 atoms, 144 k-points, bands at 1 k-point, spin-polarised): 1.9 min on 4 vCPUs (Intel Xeon).", "BoltzTraP2, band interpolation and Boltzmann transport (15 atoms, 10 bands, 249 irreducible k-points): 6 s on 4 vCPUs (Intel Xeon).", "Together these used 2.5 vCPU-hours."]}}